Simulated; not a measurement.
{"what": "Modifying a surface, as before an etch: added N, on bare Al(100)", "coverage": "4 N atoms in the cell, which is 3.1 per nm², or 1/4 for each (1×1) cell of the unreconstructed face", "series": "The coverage changes, through 1, 4, 8, 12, 16 and 24 in the cell.", "method": "Plane-wave PAW DFT in our DFT code, with a smooth cutoff centred on 570 eV, a Γ-centred 3×3 mesh, a dipole correction, and Gaussian smearing of 0.2 eV, extrapolated to zero. Slabs and gases were relaxed in r²SCAN+rVV10. RPBE and rev-vdW-DF2 are single points on the r²SCAN+rVV10 structures and lattice, and of those only rev-vdW-DF2 has dispersion. The cell keeps the untreated lattice, so a modified layer can be strained. Energies have no zero-point, thermal or spin–orbit terms, and none is a barrier. Each slab's energy had a search for lower electronic states, spin-polarised ones included. Each gas is the lowest of a few shapes, in each functional's own lowest spin, which needn't be the measured ground state.", "starting_surface": "Al₈₀, over 127.3 Å². The slab was cut from the bulk crystal, with 5 atomic layers. The lowest 2 are held at the bulk's places.", "search": "Basin hopping with short anneals, on the learned potentials PET-MAD-XS and PET-MAD-S (1.6), which have no spin, tried 7,215 structures, with the added atoms on the surface, in its bonds and beneath it. From the lowest, 200 more were tried on another learned potential. The lowest structures with other added elements were also tried here, first on a learned potential. The surface's own atoms could move, but none was added or lost. A structure didn't count if a molecule had come off, if two like added atoms had bonded, if one lay among the held atoms, or if it stood over 6 Å above the starting top. DFT calculated 18 of them and relaxed 8, with PET-MAD-S choosing the optimiser's steps. DFT ranked them without spin, apart from the few that had a search for lower states. The lowest in this cell needn't be the real surface's form, nor one that it can reach.", "known_errors": "This kind's check against measurements passed for structures, and missed for energies and levels. In r²SCAN+rVV10, 25 bond lengths of adatoms on metals, Si and Ge were off by a mean 1.3% (0.03 Å), and the commonest site was right in all 30 layers, though for I on Ni(100) the lowest structure was a rebuilt one, and not the measured overlayer. It overbound H, O, Cl and I on metals by a mean 12% of the bond to the free atom (0.41 eV in 14 cases, against a mark of 8%), and by 28% in the four with a halogen. On those 14, rev-vdW-DF2 erred by 12% and RPBE by 5%. They take the lowest calculated coverage, which can be below the measured one. In r²SCAN+rVV10, eight changes of a work function, ionisation energy or electron affinity were off by a mean 38% (0.51 eV, against a mark of 25%), and 11 of 12 measured signs were right. The largest error was 87% (2.6 eV), for O on diamond, where the search found a rebuilt layer that the real surface needn't have. Against nine measured enthalpies of reactions among main-group gases, the bare electronic energies were off by a mean 2% (0.16 eV) in r²SCAN+rVV10, 8% in RPBE, 5% in rev-vdW-DF2 and 2% in HSE06. Against four of tungsten's fluorides, which also lack spin–orbit coupling, r²SCAN+rVV10 overbound by a mean 7% (0.9 eV). Removal energies haven't been checked against measurements, and aren't etch rates. They can jump by several eV between coverages, with how well the hole heals. Of about 1,600 whose remaining atoms another calculation also reached, a fifth were over 10% lower with the rest in its lowest known form. RPBE's removal energies can be far below the others'. In one test each on Si, TiN and HfO₂, relaxing the slabs in RPBE at its own volume raised them by 1, 5 and 19% (up to 0.65 eV), which closed under a fifth of that difference. A second search, twice as hard and from another seed, ended over 0.05 eV a cell above or below the first in 3 of 78 plain overlayers, and in 33 of 76 rebuilt layers. Those 33 differed by a median 3% of the mean reaction energy (0.04 eV), and four by over 10%. On the same structures and one k-point, VASP differed from our DFT code by a mean 0.7% in both 173 reaction energies (0.01 eV) and 100 removal energies (0.03 eV). Lower structures can still have been missed. A rebuilt layer's shift of levels depends on the structure that its search ended in, which all the methods share. In 76 such layers a second search moved it by a mean 22% (0.24 eV) in r²SCAN+rVV10, and by up to 2 eV, with a change of sign. It moved 78 plain overlayers' shifts by a mean 4%, and seven of those by 0.05 to 0.5 eV.", "lowest_structure_in_r²SCAN+rVV10": "Back bonds broken in the cell: 10. Added atoms that lie beneath a neighbour: 2. Atoms other than H, N, O, S and halogens that lie over 1.2 Å from the starting places that they best match: 4 Al (up to 1.7 Å). New bonds among the surface's own atoms: 3 Al–Al.", "reaction_energies_eV (negative is downhill)": [{"reaction": "1/2 N₂(g) → N(surface)", "mean_from_the_starting_surface": {"r²SCAN+rVV10": -1.71, "RPBE": -1.07, "rev-vdW-DF2": -1.64}, "methods_on_its_sign": "they agree", "mean_from_1_to_4_in_the_cell": {"r²SCAN+rVV10": -1.88, "RPBE": -1.27, "rev-vdW-DF2": -1.78}}, {"reaction": "N(g) → N(surface)", "mean_from_the_starting_surface": {"r²SCAN+rVV10": -6.5, "RPBE": -6.13, "rev-vdW-DF2": -6.8}, "methods_on_its_sign": "they agree"}, {"reaction": "NH₃(g) → N(surface) + 3/2 H₂(g)", "mean_from_the_starting_surface": {"r²SCAN+rVV10": -0.72, "RPBE": -0.26, "rev-vdW-DF2": -0.8}, "methods_on_its_sign": "they agree"}], "taking_off_an_atom": {"about": "The energy to take one atom of the surface into the gas, alone or with ligands from within 5 Å. PET-MAD-S ranked up to 12 unlike atoms that have enough within that reach, mostly with only their own and the nearest others, and DFT relaxed what the easiest of those left behind. That had no further search, so each value is an upper bound on its reaction's energy in this cell. A lone atom was taken from a modified site. Bonds and moves are net changes, since a like atom can drop into the hole. Only these products were tried.", "from_this_surface": [{"leaves_as": "Al(g)", "its_unpaired_electrons_in_r²SCAN+rVV10": 1, "energy_eV": {"r²SCAN+rVV10": 4.38, "RPBE": 3.68, "rev-vdW-DF2": 3.96}, "methods_on_the_sign": "they agree", "bonds_cut": {"Al–Al": 10, "Al–N": 1}, "atoms_tried": 6, "largest_move_of_the_rest_Å": 0.57}], "from_the_starting_surface": [{"leaves_as": "Al(g)", "its_unpaired_electrons_in_r²SCAN+rVV10": 1, "energy_eV": {"r²SCAN+rVV10": 4.15, "RPBE": 3.53, "rev-vdW-DF2": 3.69}, "methods_on_the_sign": "they agree", "bonds_cut": {"Al–Al": 8}, "atoms_tried": 1, "largest_move_of_the_rest_Å": 0.09}]}, "the_modified_layer": {"about": "All in r²SCAN+rVV10, as means over each group. For the surface's own atoms, two numbers are the values before and after the modification. Bonds are judged by distance. A back bond joins two of the starting surface's atoms, other than H and terminal groups, and counts as broken once it's 25% longer or another atom has gone into it. ICOHP (more negative for a stronger covalent bond, and not a bond energy) and the bond order ICOBI come from our DFT code's own, still provisional projection, and compare only between bonds of the same elements. Bader's charges are left out where their basins are in doubt. Löwdin's depend on the projection, and show only trends.", "added_atoms": [{"atoms": "2 N, bonded to 4 Al, with at least one of those over 0.6 Å above it", "height_over_those_Å": 0.28, "Bader_charge_e": -2.58, "Löwdin_charge_e": -0.99, "N–Al": {"length_Å": 1.909, "range_Å": [1.86, 2.03], "ICOHP_eV": -5.12, "ICOBI": 0.59}}, {"atoms": "2 N, bonded to 3 Al", "height_over_those_Å": 0.59, "Bader_charge_e": -2.43, "Löwdin_charge_e": -1.02, "N–Al": {"length_Å": 1.814, "range_Å": [1.79, 1.84], "ICOHP_eV": -6.51, "ICOBI": 0.8}}], "lowest_and_highest_added_atom_over_the_starting_top_Å": [-0.65, 1.1], "mean_distance_to_the_nearest_like_added_atom_Å": {"N": 3.05}, "the_surface's_atoms": [{"atoms": "7 Al, bonded to 1 N of the added atoms", "rise_Å": 0.18, "Bader_charge_e": [0.0, null], "change_of_Löwdin_charge_e": 0.32, "back_bonds_an_atom": {"before": 9.7, "kept": 8.7, "broken": 1.0, "new": {"Al": 0.3}}, "kept_back_bonds": {"to": "Al", "length_Å": [2.836, 2.908], "ICOHP_eV": [-1.87, -1.57], "ICOBI": [0.278, 0.224]}}, {"atoms": "2 Al, bonded to 2 N of the added atoms", "rise_Å": 0.25, "Bader_charge_e": [0.0, 1.58], "change_of_Löwdin_charge_e": 0.7, "back_bonds_an_atom": {"before": 8.0, "kept": 7.0, "broken": 1.0, "new": {"Al": 0.5}}, "kept_back_bonds": {"to": "Al", "length_Å": [2.842, 3.038], "ICOHP_eV": [-1.99, -1.18], "ICOBI": [0.31, 0.166]}}, {"atoms": "1 Al, bonded to 3 N of the added atoms", "rise_Å": 0.92, "Bader_charge_e": [0.0, 2.44], "change_of_Löwdin_charge_e": 1.12, "back_bonds_an_atom": {"before": 8.0, "kept": 5.0, "broken": 3.0}, "kept_back_bonds": {"to": "Al", "length_Å": [2.836, 3.118], "ICOHP_eV": [-2.17, -0.46], "ICOBI": [0.334, 0.04]}}], "broken_back_bonds_in_the_cell": 10}, "levels_eV": {"work_function_before_and_after": {"r²SCAN+rVV10": [4.42, 4.28], "RPBE": [4.24, 4.1], "rev-vdW-DF2": [4.44, 4.34]}, "its_change": {"r²SCAN+rVV10": -0.14, "RPBE": -0.14, "rev-vdW-DF2": -0.1}}, "other_structures": {"others_that_r²SCAN+rVV10_relaxed_to_within_0.01_to_0.2_eV_a_cell": 4, "some_with_other_sites_or_bonds (which needn't be the next lowest)": [{"r²SCAN+rVV10_energy_above_this_one_eV_a_cell": 0.19, "added_atoms": "2 N bonded to 4 Al; 1 N bonded to 3 Al; 1 N bonded to 4 Al, with at least one of those over 0.6 Å above it. Broken bonds of the surface's own: 12. New ones: 5."}, {"r²SCAN+rVV10_energy_above_this_one_eV_a_cell": 1.4, "added_atoms": "2 N bonded to 4 Al; 2 N bonded to 5 Al. Broken bonds of the surface's own: 0."}]}, "structure": {"about": "Relaxed in r²SCAN+rVV10, in Cartesian Å, and without its 48 deepest atoms.", "cell": [[11.281, 0.0, 0.0], [0.0, 11.281, 0.0], [0.0, 0.0, 27.0]], "added": ["N 10.55 1.25 11.15", "N 10.55 4.40 11.15", "N 8.03 2.82 10.21", "N 1.18 2.82 9.41"], "others": ["Al 9.72 2.82 10.97", "Al 9.76 11.07 10.41", "Al 9.77 5.85 10.41", "Al 10.04 8.46 10.31", "Al 0.89 1.19 10.30", "Al 0.90 4.45 10.30", "Al 4.27 4.27 10.12", "Al 4.28 1.37 10.12", "Al 6.97 4.39 10.11", "Al 6.98 1.25 10.11", "Al 7.26 9.84 10.09", "Al 7.26 7.08 10.09", "Al 4.30 7.09 10.06", "Al 4.30 9.83 10.06", "Al 1.39 9.84 10.02", "Al 1.39 7.08 10.02", "Al 2.73 2.82 8.28", "Al 8.47 2.82 8.23", "Al 2.87 5.64 8.05", "Al 2.87 11.28 8.05", "Al 2.84 8.46 8.02", "Al 5.68 8.46 8.01", "Al 5.68 5.67 8.00", "Al 5.68 11.26 8.00", "Al 5.53 2.82 7.98", "Al 8.50 8.46 7.98", "Al 8.47 11.27 7.96", "Al 8.47 5.65 7.96", "Al 11.22 2.82 7.95", "Al 11.26 11.20 7.91", "Al 11.26 5.72 7.91", "Al 0.04 8.46 7.91"]}, "run_times": ["r²SCAN+rVV10 relaxation of the starting surface in our DFT code, with other functionals' single points (80 atoms): 483 s on 16 vCPUs (AMD EPYC).", "r²SCAN+rVV10 relaxations of a gas in our DFT code, with other functionals' single points, 5 runs (1 to 4 atoms): 29 to 1,029 s each on 8 vCPUs (AMD EPYC, Intel Xeon).", "relaxations with the treatment undone, on the learned potential PET-MAD-S (1.6): 27 s on 32 vCPUs (AMD EPYC 9755).", "r²SCAN+rVV10 relaxations of the surfaces that products leave behind, in our DFT code, with other functionals' single points, 2 runs (79 to 83 atoms): 314 to 446 s each on 32 vCPUs (AMD EPYC, Intel Xeon).", "basin hopping on the learned potentials PET-MAD-XS and PET-MAD-S (1.6), 2 runs (84 atoms): 675 to 714 s each on 16 vCPUs (Intel Xeon).", "random changes to structures, with no calculation: 6 s on 4 vCPUs (AMD EPYC).", "relaxations with a learned potential, and not DFT, 2 runs (84 atoms): 2 to 18 s each on one shared H100.", "r²SCAN+rVV10 relaxations of a coverage's candidates in our DFT code, with other functionals' single points (84 atoms): 917 s on 32 vCPUs (AMD EPYC)."]}